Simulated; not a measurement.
{"formula": "VCu2", "space_group": "P6/mmm", "property": "optical response and colour of a metal", "method": {"name": "r²SCAN", "program": "dft", "known_error": "In our tests on 21 metals, its reflectance near 633 nm missed the measured one by 4 percentage points in the median, but by 19 to 28 in copper, TiN and AuAl₂, and in an earlier test by 38 in VN."}, "notes": ["The spectrum is that of independent particles, without local fields or spin–orbit coupling. The free electrons' damping isn't calculated, but taken as 0.1 eV. The transitions between bands are smeared by 0.1 eV, and their lifetimes, which would smooth peaks and dips, are left out.", "A reflectance is a flat surface's at normal incidence, and the colour is that of its mirror reflection in daylight. They and ε are means over polarisations. The film is free-standing and has that mean ε, and the sunlight is AM1.5G. The sphere is far smaller than the wavelength, and a value for a range is a mean over photon energy. The dip is the lowest clear local minimum from 390 to 750 nm, and its place is only rough.", "r²SCAN puts the filled d bands of Cu too high, so any transitions from them begin too low, in a true metal by some tenths of an eV. These are the figures of the magnetic order that is given, and can change much with that order. The plasma energy and colour can be far off if the moments are false.", "The lowest plasmon is taken as the first energy at which ε₁ rises through zero with an ε₂ under 2, or under 5 if that zero is sharp. The strongest peak of energy loss can lie far higher. Over 8 eV ε₁ often grazes zero, so the plasmon can be many eV wide, and another zero could have counted. Its energy hasn't been tested against measurement."], "caution": "The crystal's structure or ground state is in some doubt; see the notes after the results.", "structure": {"cell": {"a": 4.16, "c": 2.432}, "sites": [["V", "1a", 0, 0, 0], ["Cu", "2d", "1/3", "2/3", 0.5]], "relaxed_in": "r²SCAN", "starting_structure": "a calculated one from the Alexandria database"}, "values": {"unscreened_plasma_energy_of_free_electrons_eV": 2.37, "least_unscreened_plasma_energy_over_polarisations_eV": 1.77, "polarisation_of_plasmon_and_onset": "across c", "lowest_plasmon_eV": 13.61, "interband_onset_eV": null, "reflectance_percent": {"450 nm": 65, "550 nm": 59, "633 nm": 62, "650 nm": 63}, "permittivity_at_633_nm": {"ε1": 1.6, "ε2": 42}, "dip_in_reflectance": {"wavelength_nm": 520, "reflectance_percent": 59}, "interband_ε2": {"0.5 eV": 23, "0.75 eV": 32, "1 eV": 53, "1.25 eV": 51, "1.5 eV": 39, "2 eV": 42, "3 eV": 14, "5 eV": 7.4}, "colour_CIELAB": {"L*": 82, "a*": 3, "b*": -2, "C*": 4}, "sunlight_absorbed_by_an_opaque_piece_percent": 37, "daylight_through_a_10_nm_film_percent": 13, "width_of_hyperbolic_range_eV": 0.0, "absorption_of_a_small_sphere_in_water_um2_per_um3": {"400 to 700 nm": 12, "700 to 1350 nm": 3.0}, "mean_interband_ε2_from_800_to_2500_nm": 42}, "ground_state": {"method": "r²SCAN", "program": "dft", "energy_above_hull_meV_per_atom": 53, "magnetic_order": "antiferromagnetic"}, "notes_on_the_results": {"notes": ["The free electrons' plasma energy is 2.37 eV (2.6 across c and 1.8 along c). The plasmon is given for light polarised across c, where the crystal conducts best. That polarisation's ε₁ first rises through zero at 0.33 eV, but with an ε₂ of 47 that is too damped to count as a plasmon. The lowest zero that is sharp, or has little loss, is the plasmon at 13.61 eV.", "Up to 8 eV, the mean ε₂ of the transitions between bands has local peaks of 56 at 1.1 eV, 12 at 4.4 eV and 6.6 at 7.4 eV. For light polarised across c, the ε₂ of the transitions between bands is already over 1 at 0.3 eV, the lowest energy that is looked at, so no onset is given. A clear window, in which it stays under 1 just above the plasmon, is looked for only where the plasmon lies under 5 eV.", "At 633 nm, by axis, ε is −3.5 + 21i across c and 12 + 86i along c. Depending on the polarisation, it reflects 58% across c and 72% along c, a contrast of 15 points by the unrounded values.", "The absorption of a small sphere of it in water has no strong, clear peak between 0.5 and 5 eV, but rises to 68 μm² per μm³ by 5 eV. The sphere's plasmon needs ε₁ near −3.5 and a small ε₂.", "From 1.16 eV to 2.00 eV, ε₁ is negative for one polarisation and positive for another, and that is the widest of several such stretches. But to count as hyperbolic it has to be larger in size than ε₂ in both, and no such range is 0.05 eV wide. Within that stretch it comes nearest at 1.36 eV, where ε is −9.8 + 37i across c and 47 + 64i along c.", "The remaining notes are on the crystal's structure and ground state.", "Only some starts reach its moments, and DFT often gives such a metal moments that the real one lacks, so this one's may not be real."]}, "run_times": {"this_property": ["r²SCAN single point with independent-particle optics (6 atoms, 1,440 k-points, 87 bands, k·p interpolation between the k-points, spin-polarised): 93 s on 4 vCPUs (AMD EPYC)."]}}